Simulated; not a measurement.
{"formula": "La2O3", "space_group": "P-3m1", "property": "Seebeck coefficient against doping and temperature", "of": {"carriers": "holes"}, "method": {"name": "Boltzmann equation at a constant relaxation time, on HSE06's bands with spin–orbit coupling, as our own script fitted them to its levels and r²SCAN's", "program": "The DFT code and BoltzTraP2 26.3.1", "known_error": "In our only tests with gaps over 1 eV in r²SCAN, on three oxides and TiCoSb, whose gaps reach 2.2 eV, it fell short of all 14 measured coefficients, typically by a third."}, "notes": ["BoltzTraP2 interpolated the bands from 260 k-points that symmetry leaves distinct, and misses further points near the edges by about 1 meV.", "Each mass is that of one parabolic band with as many holes and the same conductivity or Seebeck coefficient.", "The values without an axis are for grains of all orientations side by side.", "While one sign of carrier conducts, the coefficient depends on how the relaxation time changes with energy, and not on its length. The second set of values has scattering in proportion to the density of states, which in doped crystals missed measurements by more, nearly always falling short, and sometimes had the wrong sign.", "Doping only moves the Fermi level in the static crystal's bands, which is crude at 10²¹ per cm³. Phonon drag and polarons are left out, and whether the crystal can be so doped or so heated isn't calculated.", "The remaining notes are on the crystal's structure and ground state.", "The gap in r²SCAN is typically 20 to 30% too narrow, by our tests."], "caution": "Some of these results are doubtful; see the notes after them.", "structure": {"cell": {"a": 3.935, "c": 6.126}, "sites": [["La", "2d", "1/3", "2/3", 0.2461], ["O", "1a", 0, 0, 0], ["O", "2d", "1/3", "2/3", 0.6461]], "relaxed_in": "r²SCAN", "starting_structure": "a calculated one from the Materials Project"}, "values": {"net_doping_per_cm3": [1e+18, 1e+19, 1e+20, 1e+21], "seebeck_coefficient_microvolt_per_K": {"300 K": [769, 571, 373, 180], "600 K": [840, 642, 443, 247], "900 K": [879, 681, 483, 285]}, "seebeck_coefficient_with_scattering_by_density_of_states_microvolt_per_K": {"300 K": [730, 531, 335, 150], "600 K": [805, 607, 409, 213], "900 K": [848, 650, 452, 255]}, "seebeck_coefficient_by_axis_microvolt_per_K": {"a": {"300 K": [752, 554, 356, 163], "600 K": [842, 644, 446, 253], "900 K": [898, 699, 501, 306]}, "c": {"300 K": [778, 580, 382, 189], "600 K": [839, 641, 442, 244], "900 K": [870, 671, 473, 274]}}, "conductivity_over_relaxation_time_1e18_per_ohm_m_s": {"300 K": [0.011, 0.11, 1.1, 11], "600 K": [0.0091, 0.091, 0.91, 8.7], "900 K": [0.0074, 0.074, 0.74, 7.2]}, "conductivity_over_relaxation_time_by_axis_1e18_per_ohm_m_s": {"a": {"300 K": [0.0061, 0.061, 0.61, 5.4], "600 K": [0.0045, 0.045, 0.45, 4.2], "900 K": [0.0039, 0.039, 0.38, 3.8]}, "c": {"300 K": [0.022, 0.22, 2.2, 22], "600 K": [0.018, 0.18, 1.8, 18], "900 K": [0.015, 0.15, 1.5, 14]}}, "fermi_level_below_the_valence_band_top_eV": {"300 K": [-0.17, -0.11, -0.05, 0.02], "600 K": [-0.4, -0.28, -0.16, -0.03], "900 K": [-0.64, -0.46, -0.28, -0.1]}, "conductivity_mass_in_electron_masses": {"300 K": [2.5, 2.5, 2.5, 2.6], "600 K": [3.1, 3.1, 3.1, 3.2], "900 K": [3.8, 3.8, 3.8, 3.9]}, "seebeck_mass_in_electron_masses": {"300 K": [8.5, 8.5, 8.4, 8.1], "600 K": [7.3, 7.3, 7.3, 7.1], "900 K": [6.6, 6.6, 6.6, 6.5]}, "highest_power_factor_over_relaxation_time_1e10_W_per_m_K2_s": {"300 K": 35, "600 K": 53, "900 K": 59}, "doping_at_that_power_factor_per_cm3": {"300 K": 1e+21, "600 K": 1e+21, "900 K": 1e+21}, "seebeck_coefficient_at_that_power_factor_microvolt_per_K": {"300 K": 180, "600 K": 247, "900 K": 285}, "gap_of_these_bands_eV": 5.27}, "ground_state": {"method": "r²SCAN", "program": "dft", "energy_above_hull_meV_per_atom": 0, "magnetic_order": "none"}, "notes_on_the_results": {"notes": ["The bands are r²SCAN's, corrected by a fit to HSE06's own levels at 60 k-points. Near the edges the fit misses a point that is left out of it by about 7 meV, on average.", "The bands have a gap of 5.27 eV, against a gap of 4.21 eV in r²SCAN with spin–orbit coupling. HSE06 places f bands only roughly, so these results would be unreliable if the narrow f bands of La lay near a band edge, which this calculation doesn't tell.", "Within 0.3 eV of their top, the valence bands have maxima at L (3 valleys), at a point near k = (0.25, 0.24, 0.5) (6 valleys, 0.01 eV lower), at Γ (one valley, 0.11 eV lower), at K (2 valleys, 0.13 eV lower) and further off at other points. Here k is in the reciprocal axes of the conventional cell. Valleys with a barrier of under 15 meV between them count as one.", "The highest power factor is sought among the dopings of 10¹⁷ to 10²¹ per cm³ that give the coefficient the carriers' own sign, and leave the Fermi level within 0.5 eV of the gap. At 300, 600 and 900 K it is still rising at one of those limits."]}, "run_times": {"this_property": ["r²SCAN+SOC single point with band energies, 4 runs (5 atoms, 144 k-points): from 11 s (bands at 6 k-points) to 26 s (bands at 54 k-points) on 4 vCPUs (AMD EPYC), summing to 68 s.", "r²SCAN+SOC single point with band energies (5 atoms, 144 k-points, bands at 219 k-points): 24 s on 16 vCPUs (AMD EPYC).", "Gaussian-process model of a hybrid's correction to the bands, 3 runs: 1 to 2 s each on 4 vCPUs (AMD EPYC), summing to 5 s.", "HSE06+SOC single point with band energies, 2 runs (5 atoms, 75 k-points, light settings): 5.0 min (bands at 20 k-points) and 10 min (bands at 28 k-points) on 16 vCPUs.", "BoltzTraP2, band interpolation and Boltzmann transport (5 atoms, 8 bands, 260 irreducible k-points): 7 s on 4 vCPUs (AMD EPYC).", "BoltzTraP2, band interpolation and search for valleys (5 atoms, 8 bands, 260 irreducible k-points): 3 s on 4 vCPUs (AMD EPYC).", "Together these used 4.2 vCPU-hours."]}}